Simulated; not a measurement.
{"formula": "CdZnSi2P4", "space_group": "I-4", "property": "point defect", "of": {"defect": "Li on Zn's site"}, "method": {"name": "r²SCAN supercell at one k-point, searched from several starting structures in PBEsol, corrected for its size, and set against HSE06's band edges", "program": "VASP 6.6.1, with our DFT code for the band edges and the permittivity, and pydefect 0.10.1 for the correction", "known_error": "Twenty-four acceptors' levels were 0.26 eV from measured ones on average, and mostly too deep; formation energies were 0.5 eV off for Schottky and Frenkel pairs, nearly all in halides, and a like calculation of neutral oxygen vacancies was 0.8 eV off."}, "notes": ["Charges from +1 to −1 were calculated, in a supercell of 48 atoms whose images lie 10.2 Å apart. There, at one mean-value k-point, away from Γ, VASP relaxed eight defect structures with PBEsol, and then, with r²SCAN, the best at each charge that the defect held. A relaxation stops, often at its first step in the second functional, once it is predicted to gain under 4 meV more in the first or 8 meV in the second, and that gain is counted. One that runs out of steps may have up to 50 meV left. The size correction (after Kumagai and Oba) uses a static permittivity of 11.6 to 11.8 by axis.", "Only the nearest neighbours are listed, so longer bonds may be left out.", "The remaining notes are on the crystal's structure and ground state.", "The gap in r²SCAN is typically 20 to 30% too narrow, by our tests."], "structure": {"cell": {"a": 5.527, "c": 10.512}, "sites": [["Cd", "2a", 0, 0, 0], ["Zn", "2c", 0, 0.5, 0.25], ["Si", "2b", 0, 0, 0.5], ["Si", "2d", 0, 0.5, 0.75], ["P", "8g", 0.2183, 0.2385, 0.6304]], "relaxed_in": "r²SCAN", "starting_structure": "a calculated one from the Open Quantum Materials Database"}, "values": {"host_band_gap_eV": 2.13, "stable_charges": [0, -1], "transition_levels": [{"charges": "0/-1", "above_valence_band_eV": 0.04, "below_conduction_band_eV": 2.09, "kind": "shallow acceptor"}], "formation_energy_with_fermi_level_at_valence_band_top_eV": {"+1": 1.83, "0": 1.21, "-1": 1.25}, "formation_energy_with_fermi_level_in_mid_gap_eV": 0.18, "growth_for_these_energies": {"favours_the_defect": "most", "chemical_potentials_from_elements_at_0_K_eV": {"Li": -1.27, "Zn": -1.02}, "in_equilibrium_with": ["the phases into which the crystal would decompose, in its place", "solid CdSiP₂ from the Materials Project", "solid SiP from the Materials Project", "solid Li₂SiP₂ from OQMD", "solid Li₃Si₃P₇ from OQMD"]}}, "ground_state": {"method": "r²SCAN", "program": "our DFT code", "energy_above_hull_meV_per_atom": 14, "magnetic_order": "none"}, "notes_on_the_results": {"notes": ["Aligned by the mean electrostatic potential, HSE06's valence-band top lies 0.31 eV below r²SCAN's, and its conduction-band bottom 0.10 eV above r²SCAN's, whose gap is 1.72 eV with the supercell's settings. Unless it is said below, a deep level stays put while those edges move, so its depth changes by that edge's shift.", "The level (0/−1) is shallow: no deeper state of its hole was found by a search that began in PBEsol, and a hydrogen-like model with a calculated band mass of 0.42 free-electron masses binds it by roughly 0.041 eV. No positive state was found to be stable in the gap (though the crossing (+1/−1) lies only 0.29 eV inside the valence band).", "At a charge of −1, it has 4 P at 2.42 Å, where Zn had 4 P at 2.40 Å.", "At a charge of +1 it or the atoms near it can rearrange, but the best such structure that was found misses being stable by 0.62 eV where it comes nearest: it has 4 P at 2.31 to 2.47 Å, where Zn had 4 P at 2.40 Å, and lies 0.6 Å off the site, and one P atom has moved 1.0 Å off its site.", "These energies put the crystal 14 meV per atom above its competing phases of other formulas, which is within the functional's error, so it is taken as level with them, which narrows the chemical potentials' range or fixes them.", "With the Fermi level less than 0.88 eV below the conduction-band bottom its energy is below zero, so it would form until it had pushed the Fermi level back."]}, "run_times": {"this_property": ["Our DFT code, r²SCAN single point (8 atoms, 4×4×4 k-mesh): 6 s on 4 vCPUs (AMD EPYC).", "Our DFT code, HSE06 single point with band energies (8 atoms, 4×4×4 k-mesh, bands at 1 k-point): 25 s on 16 vCPUs (AMD EPYC).", "Our DFT code, r²SCAN single point with band energies (8 atoms, 128 k-points, bands at 4 k-points): 14 s on 4 vCPUs (Intel Xeon).", "Our DFT code, r²SCAN DFPT Γ-point phonons, permittivity and Born charges with their ground state (8 atoms, 5×5×5 k-mesh, further k-points of its own for the field's response): 24 s on 16 vCPUs (AMD EPYC).", "pydefect, finite-size charge corrections, 8 runs: 2 to 3 s each on 4 vCPUs, summing to 22 s.", "Its runs, timed or not, include those on the perfect crystal, and any on an element, but not those behind its hull of competing phases."]}}